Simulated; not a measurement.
{"formula": "AgMg2InTe4", "space_group": "I-42m", "property": "doping limits", "method": {"name": "r²SCAN+rVV10 supercells of the charged native defects, at one k-point, corrected for their size, and set against HSE06's band edges", "program": "VASP 6.6.1, with our DFT code for the band edges and the permittivity, and pydefect 0.10.1 for the correction", "known_error": "Where two crystals' limits differed by 0.75 eV or more, the one with the lower value had reached the higher measured carrier density in 26 of 26 p-type pairs, mostly against three oxides, and 36 of 47 n-type ones, and in wide gaps the limits can be too hopeful by 0.7 eV or more."}, "notes": ["The limits are from vacancies of Ag, Mg, In and Te; interstitial Ag, Mg, In and Te; the antisites Te on Ag, Te on Mg, Te on In, Ag on Te, Mg on Te, Mg on Ag, In on Te, In on Ag, In on Mg, Ag on Mg, Ag on In and Mg on In. Net charges are in brackets, with any spin. With its electrons paired, each is taken at its usual charges, or, if it has none, at growing charges of both signs, up to one that is too great for it, and beyond 4 only as far as its ions' full charges lead. Unpaired electrons are tried where one of those states has a level for them. A listed state needn't be the defect's stable one anywhere in the gap, and at a high charge may include carriers that the host traps beside it. The supercell has 48 atoms, and its images lie 12.1 Å apart. There, at one mean-value k-point, away from Γ, VASP relaxed 80 defect structures with PBEsol, and then, with r²SCAN+rVV10, each defect's best at each charge that it held. A relaxation stops, often at its first step in the second functional, once it is predicted to gain under 4 meV more in the first or 8 meV in the second, and that gain is counted. One that runs out of steps may have up to 50 meV left. The size correction (after Kumagai and Oba) uses a static permittivity of 8.8 to 9.1 by axis.", "A limit is the Fermi level at which the first of these native defects costs nothing, and says nothing of whether a dopant dissolves or is shallow.", "The remaining notes are on the crystal's structure and ground state.", "r²SCAN+rVV10 puts Cu's and Ag's filled d levels too high, so such a compound's gap is typically 0.6 to 1.1 eV too narrow, and can close.", "With spin–orbit coupling a gap in r²SCAN+rVV10 is usually too narrow, so it needn't be nearer the real one than the gap without."], "caution": "Some of these results are doubtful; see the notes after them.", "structure": {"cell": {"a": 6.484, "c": 12.718}, "sites": [["Ag", "2a", 0, 0, 0], ["Mg", "4d", 0, 0.5, 0.25], ["In", "2b", 0, 0, 0.5], ["Te", "8i", 0.2496, 0.2496, 0.1259]], "relaxed_in": "r²SCAN+rVV10", "starting_structure": "a calculated one from the Alexandria database"}, "values": {"host_band_gap_eV": 2.06, "p_type_limit_above_valence_band_eV": 0.65, "n_type_limit_below_conduction_band_eV": 0.52, "growth_for_these_limits": "the best for each doping"}, "ground_state": {"method": "r²SCAN+rVV10", "program": "our DFT code", "energy_above_hull_meV_per_atom": 9, "magnetic_order": "none"}, "notes_on_the_results": {"notes": ["Aligned by the mean electrostatic potential, HSE06's valence-band top lies 0.29 eV below r²SCAN+rVV10's, and its conduction-band bottom 0.13 eV above r²SCAN+rVV10's, whose gap is 1.64 eV with the supercell's settings. These values leave out spin–orbit coupling, which narrows the ground state's gap by 0.22 eV. The chemical potentials are bounded by the crystal's competing phases, calculated in our DFT code with r²SCAN+rVV10 at 0 K. Any lower form of its own formula is ignored. These energies put the crystal 9 meV per atom above its competing phases of other formulas, which is within the functional's error, so it is taken as level with them, which narrows the chemical potentials' range or fixes them.", "p-type limit: 0.65 eV, counted from the valence-band top into the gap. With the Fermi level there, In on Mg (+) costs nothing. This is with chemical potentials, counted from the elements at 0 K, of −0.08 eV for Ag, −1.97 eV for Mg, −1.05 eV for In and −0.09 eV for Te, in equilibrium with solid MgTe from the Materials Project, solid AgInTe₂ from the Materials Project, solid Ag₂Te from the Materials Project and solid MgTe₂ from the Materials Project.", "In that growth, with the Fermi level at the valence-band top, the formation energies, in the order in which the donors would pin it, are −0.65 eV for In on Mg (+), −0.64 eV for Mg on Ag (+), −0.65 eV for In on Ag (2+), −0.16 eV for interstitial Ag (+), 0.11 eV for interstitial Mg (2+), 0.82 eV for interstitial In (3+), 0.83 eV for Te on Mg (2+), 1.35 eV for Te on Ag (3+), 0.94 eV for Te on Ag (2+, spin 1/2), 0.55 eV for In on Ag (+, spin 1/2), 1.16 eV for interstitial In (2+, spin 1/2), 1.36 eV for the Te vacancy (2+), 2.08 eV for Ag on Te (3+), 2.19 eV for In on Te (3+), 3.09 eV for Mg on Te (4+), 0.89 eV for Te on Ag (+), 0.96 eV for Te on In (+), 2.98 eV for Mg on Te (3+, spin 1/2), 1.01 eV for Te on Mg (+, spin 1/2), 2.53 eV for In on Te (2+, spin 1/2), 2.70 eV for Mg on Te (2+), 2.84 eV for Ag on Te (2+, spin 1/2), 1.74 eV for interstitial In (+), 1.80 eV for interstitial Mg (+, spin 1/2), 2.14 eV for Ag on Te (+), 2.48 eV for the Te vacancy (+, spin 1/2), 3.01 eV for In on Te (+) and 4.13 eV for Mg on Te (+, spin 1/2). Where a defect costs more at a greater charge, by these energies it never takes that charge with the Fermi level in the gap. In on Mg (+) has 4 Te at 2.82 Å, where Mg had 4 Te at 2.78 Å.", "n-type limit: 0.52 eV, counted from the conduction-band bottom into the gap. With the Fermi level there, the Ag vacancy (−) and Mg on In (−) cost nothing. This is with chemical potentials, counted from the elements at 0 K, of 0.00 eV for Ag, −1.65 eV for Mg, −0.48 eV for In and −0.41 eV for Te, in equilibrium with elemental Ag, solid MgTe from the Materials Project and solid AgInTe₂ from the Materials Project.", "In that growth, with the Fermi level at the conduction-band bottom, the formation energies, in the order in which the acceptors would pin it, are −0.52 eV for the Ag vacancy (−), −0.52 eV for Mg on In (−), −0.52 eV for Ag on Mg (−), −0.52 eV for the Mg vacancy (2−), −0.23 eV for Ag on In (2−), 0.56 eV for the In vacancy (3−), 1.00 eV for the In vacancy (2−, spin 1/2), 0.60 eV for Ag on In (−, spin 1/2), 0.89 eV for the Mg vacancy (−, spin 1/2), 2.01 eV for interstitial Te (2−), 3.05 eV for Ag on Te (3−), 1.16 eV for In on Mg (−), 2.68 eV for the Te vacancy (2−), 2.71 eV for Ag on Te (2−, spin 1/2), 4.10 eV for In on Te (3−), 3.08 eV for In on Te (2−, spin 1/2), 2.05 eV for interstitial Te (−, spin 1/2), 4.31 eV for Mg on Te (2−), 2.36 eV for Ag on Te (−), 2.38 eV for the Te vacancy (−, spin 1/2), 2.94 eV for In on Te (−) and 4.10 eV for Mg on Te (−, spin 1/2). Where a defect costs more at a greater charge, by these energies it never takes that charge with the Fermi level in the gap. For Mg on Te (4−) there is only a rough estimate from PBEsol, by which it would pin the Fermi level later. Around the Ag vacancy (−), its 4 nearest Te (at first 2.79 Å away) move about 0.2 Å inwards.", "Te on Mg (4+), Te on Mg (3+), Te on In (3+), Te on In (2+), In on Te (5+) and In on Te (4+) are left out, since each doesn't hold that charge here, and takes electrons from the valence band or from distant atoms. Whether a defect holds a charge was tested only in PBEsol or r²SCAN, so a state that is left out might be held with the Fermi level between r²SCAN's band edge and HSE06's. A hole or an electron in a wide orbital that is made of a band's own states is taken to move with that band's edge from r²SCAN to HSE06. The formation energies above include that change, which is 0.13 eV for interstitial Mg (+, spin 1/2), 0.29 eV for the Mg vacancy (−, spin 1/2) and 0.26 eV for In on Te (3−)."]}, "run_times": {"this_property": ["Our DFT code, r²SCAN single point, 2 runs (8 atoms): 8 s (32 k-points) and 9 s (147 k-points) on 4 vCPUs.", "Our DFT code, r²SCAN single point with band energies, 3 runs (8 atoms): from 5 s (32 k-points, bands at 3 k-points) to 9 s (32 k-points, bands at 39 k-points) on 4 vCPUs, summing to 22 s.", "Our DFT code, HSE06 single point with band energies (8 atoms, 32 k-points, bands at 1 k-point): 38 s on 16 vCPUs (AMD EPYC).", "Our DFT code, r²SCAN DFPT Γ-point phonons, permittivity and Born charges with their ground state (8 atoms, 75 k-points, 7×7×7 k-mesh for the density and further k-points of its own for the field's response): 67 s on 16 vCPUs (AMD EPYC).", "pydefect, finite-size charge corrections, 130 runs: 2 to 3 s each on 4 vCPUs, summing to 5.3 min.", "Its runs, timed or not, include those on the perfect crystal, and any on an element, but not those behind its hull of competing phases."]}}